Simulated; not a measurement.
{"formula": "MgRuSi", "space_group": "P4/nmm", "property": "Bader charges", "method": {"name": "r²SCAN, with Bader's analysis of the density", "program": "our DFT code", "known_error": "In our tests on over 100 crystals, our DFT code's and VASP's mean charges of an element differed by 0.01 e in the median, and by about 0.3 e at most, in perchlorates, where our DFT code's match a calculation with all the electrons."}, "notes": ["A Bader charge is not an oxidation state: in a salt it's usually smaller, and in an alloy it also counts how the atoms share the space.", "Our own script averages the atoms' charges, and gives any maximum of the density on a bond between two like atoms of a non-metal or metalloid to those atoms.", "Electrons between the atoms, as in an electride, count as an atom's unless the density has a maximum there."], "caution": "The crystal's structure or ground state is in some doubt; see the notes after the results.", "values": {"mean_charges_e": {"Mg": 1.59, "Ru": -1.33, "Si": -0.26}, "mean_basin_volumes_Å3": {"Mg": 6.7, "Ru": 21.1, "Si": 22.2}}, "structure": {"origin_choice": 2, "cell": {"a": 4.122, "c": 5.882}, "sites": [["Mg", "2c", 0.25, 0.25, 0.3244], ["Ru", "2a", 0.75, 0.25, 0], ["Si", "2c", 0.25, 0.25, 0.7958]], "relaxed_in": "r²SCAN", "starting_structure": "a calculated one, made by putting other elements into a structure from the Materials Project or the Crystallography Open Database and relaxing it with the learned potential PET-OMat"}, "ground_state": {"method": "r²SCAN", "program": "our DFT code", "energy_above_hull_meV_per_atom": 11, "magnetic_order": "none"}, "notes_on_the_results": {"notes": ["The remaining notes are on the crystal's structure and ground state.", "The crystal lies 11 meV per atom above another structure of this formula, one from OQMD in space group Pnma."]}, "run_times": {"this_property": ["Our DFT code, r²SCAN single point with Bader charges (6 atoms, 864 k-points): 19 s on 4 vCPUs (AMD EPYC)."]}}